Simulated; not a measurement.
{"formula": "Zr2Ti2N3", "space_group": "C2/m", "property": "surface energy and work function", "of": {"face": "(1 0 0)", "termination": "half a plane of N, with Zr at 1.19 Å beneath it as cut"}, "method": {"name": "r²SCAN on a slab", "program": "dft", "known_error": "In our r²SCAN tests, work functions were 0.2 eV too low on average and up to 0.7 (37 faces of 16 crystals), and five elements' mean surface energies within 21% of measurement; compounds' are untested."}, "notes": ["The surface stress is rough: in our test on one face of a metal, it went from 0.8 to 1.9 N/m with the mesh and the thickness.", "The cut leaves half of one plane on each side, and a face that ends in a whole plane can have very different values.", "The cut breaks 23.9 Zr–Ti (3.11 Å), 11.9 Zr–N (2.30 Å), 6.0 Ti–N (2.06 Å) and 6.0 Zr–Zr (3.34 Å) bonds per nm², for the two new faces together.", "The slab is bare and stoichiometric. A learned potential (PET-OMat) chose its cut and starting positions, from which r²SCAN relaxed it. A reconstruction may have been missed, and no other thickness was tried."], "values": {"surface_energy_J_per_m2": 2.77, "work_function_eV": 4.83, "tensile_surface_stress_averaged_over_directions_N_per_m": -0.2, "outer_atoms_move_out_from_slab_middle_A": {"N": -0.22}}, "structure": {"cell": {"a": 10.708, "b": 3.157, "c": 5.309, "beta": 106.19}, "sites": [["Zr", "4i", 0.3843, 0, 0.1552], ["Ti", "4i", 0.1437, 0, 0.3518], ["N", "2a", 0, 0, 0], ["N", "4i", 0.2485, 0, 0.7461]], "relaxed_in": "r²SCAN", "starting_structure": "a calculated one from the Alexandria database", "slab": {"atoms": 42, "thickness_A": 15.4, "surface_cell": {"a": 3.16, "b": 10.62, "gamma": 90.0}}}, "ground_state": {"method": "r²SCAN", "program": "dft", "energy_above_hull_meV_per_atom": 0, "magnetic_order": "none"}, "notes_on_the_results": {"notes": ["Another cut of this face gives 2.76 J/m², as the mean of its two sides."]}, "run_times": {"this_property": ["The learned potential PET-OMat, first guess at the structure, which DFT may not use (7 atoms): 8 s on 4 vCPUs (Intel Xeon).", "The learned potential PET-OMat, screening and relaxations of candidate slabs, 3 runs (at most 112 atoms): from 23 s (1 face) to 3.5 min (16 faces) on 16 vCPUs, summing to 4.5 min.", "r²SCAN relaxation in a fixed cell, 4 runs (cell with vacuum, 6 steps): from 35 s (21 atoms, 84 k-points) to 2.0 min (42 atoms, 48 k-points) on 16 vCPUs, summing to 3.8 min.", "r²SCAN single point (35 atoms, 81 k-points, cell with vacuum): 4 s on one H100 GPU.", "r²SCAN single point, 2 runs (7 atoms): 42 s (2,340 k-points) and 83 s (2,349 k-points) on 4 vCPUs.", "r²SCAN single point, 5 runs: from 41 s (21 atoms, 198 k-points, cell with vacuum) to 99 s (42 atoms, 108 k-points, cell with vacuum) on 16 vCPUs (Intel Xeon), summing to 5.1 min.", "Together these used 3.7 vCPU-hours and 4 s of an H100.", "These runs were for 4 cuts of its faces together."]}}